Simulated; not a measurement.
{"formula": "HfGeO4", "space_group": "I4_1/a", "property": "the elastic constants, and the bulk, shear and Young's moduli", "method": {"name": "small strains, starting from the crystal as relaxed in PBE", "program": "our DFT code", "run_in": "PBE", "as_run": ["Our DFT code strained the relaxed crystal, in PBE."], "in_general": "The cell is strained slightly along each independent direction, its atoms are relaxed, and the elastic constants are read from the stresses, in the ground state's own method and magnetic order. The moduli are Hill's means for a dense polycrystal at 0 K. They say how a perfect crystal gives at first, and nothing of when it yields or breaks. Our DFT code, VASP or ABINIT gives the forces and stresses, and our own scripts fit the constants to them. Outside our DFT code they also relax the atoms, and they correct VASP's stress for its cutoff."}, "notes": ["Our DFT code strained the relaxed crystal, in PBE."], "structure": {"origin_choice": 2, "cell": {"a": 4.9, "c": 10.639}, "sites": [["Hf", "4a", 0, 0.25, 0.125], ["Ge", "4b", 0, 0.25, 0.625], ["O", "16f", 0.1742, 0.0191, 0.2932]], "relaxed_in": "PBE", "starting_structure": "a measured one from the Crystallography Open Database"}, "values": {"bulk_modulus_in_GPa": 210, "shear_modulus_in_GPa": 89, "Young's_modulus_in_GPa": 234}, "notes_on_the_results": {"notes": ["Elastic constants in GPa (atoms relaxed under strains of about 1%, x along a and y in the plane of a and b): C₁₁ = 398, C₁₂ = 163, C₁₃ = 127, C₃₃ = 295, C₄₄ = 69.3, C₆₆ = 98.1, C₁₆ = 22.4.", "A polycrystal, by Hill's mean: bulk modulus 210 GPa, shear modulus 89.2 GPa, Young's modulus 234 GPa, Poisson's ratio 0.31."]}, "run_times": {"this_calculation": ["Our DFT code, PBE relaxation in a fixed cell for the elastic constants, 3 runs (12 atoms, 144 k-points): from 6 s (1 step) to 21 s (4 steps) on 4 vCPUs (AMD EPYC), summing to 47 s.", "Our DFT code, PBE relaxation in a fixed cell for the elastic constants, 2 runs (12 atoms, 144 k-points, 5 steps): 12 to 36 s each on 16 vCPUs.", "Together these used 16 vCPU-minutes."]}}